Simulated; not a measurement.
{"formula": "Bi3TeS2", "space_group": "P-3m1", "property": "Bader charges", "method": {"name": "r²SCAN+rVV10, with Bader's analysis of the density", "program": "our DFT code", "known_error": "In our tests on over 100 crystals, our DFT code's and VASP's mean charges of an element differed by 0.01 e in the median, and by about 0.3 e at most, in perchlorates, where our DFT code's match a calculation with all the electrons."}, "notes": ["Sites are numbered by element in the order of the structure's list, and are given only where an element's atoms differ by 0.05 e or more.", "A Bader charge is not an oxidation state: in a salt it's usually smaller, and in an alloy it also counts how the atoms share the space.", "Our own script averages the atoms' charges, and gives any maximum of the density on a bond between two like atoms of a non-metal or metalloid to those atoms.", "Electrons between the atoms, as in an electride, count as an atom's unless the density has a maximum there.", "The values leave out spin–orbit coupling.", "The remaining notes are on the crystal's structure and ground state.", "The ground state's two gaps alone don't show whether spin–orbit coupling has inverted the bands."], "caution": "The crystal's structure or ground state is in some doubt; see the notes after the results.", "values": {"mean_charges_e": {"Bi": 0.77, "Te": -0.48, "S": -0.91}, "charges_of_unlike_sites_e": {"Bi1": 1.31, "Bi2": 0.94, "Bi3": 0.05, "S1": -0.81, "S2": -1.01}, "mean_basin_volumes_Å3": {"Bi": 28.1, "Te": 38.9, "S": 28.6}}, "structure": {"cell": {"a": 4.193, "c": 23.684}, "sites": [["Bi", "2c", 0, 0, 0.1115], ["Bi", "2d", "1/3", "2/3", 0.2606], ["Bi", "2d", "1/3", "2/3", 0.5372], ["Te", "2c", 0, 0, 0.3375], ["S", "2d", "1/3", "2/3", 0.0561], ["S", "2d", "1/3", "2/3", 0.8127]], "relaxed_in": "r²SCAN+rVV10", "starting_structure": "a calculated one, made by putting other elements into a structure from the Materials Project or the Crystallography Open Database and relaxing it with the learned potential PET-OMat"}, "ground_state": {"method": "r²SCAN+rVV10", "program": "our DFT code", "energy_above_hull_meV_per_atom": 36, "magnetic_order": "none"}, "notes_on_the_results": {"notes": ["The remaining notes are on the crystal's structure and ground state.", "The ground state's bands, in r²SCAN+rVV10, touch or overlap only slightly, and that functional can close a real gap."]}, "run_times": {"this_property": ["Our DFT code, r²SCAN+rVV10 single point with Bader charges (12 atoms, 288 k-points): 13 s on 16 vCPUs (AMD EPYC)."]}}